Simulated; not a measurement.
{"formula": "Na3P3O9·6H2O", "space_group": "P-1", "property": "band gap", "method": {"name": "HSE06, without phonons or spin–orbit coupling, but for the values that name the coupling", "program": "dft"}, "notes": ["Coordinates of k are in the reciprocal axes of the conventional cell.", "The remaining notes are on the crystal's structure and ground state.", "A real form can lie above another if it is made at high pressure or temperature. DFT can also misrank two forms, as r²SCAN puts rutile above anatase, and hcp Co above bcc."], "values": {"band_gap_eV": 7.11, "gap_type": "indirect", "valence_top_at": "zone-boundary point k = (0.5, 0, 0.5)", "conduction_bottom_at": "Γ", "least_direct_gap_eV": 7.14, "least_direct_gap_at": "Γ", "band_gap_with_spin_orbit_eV": 7.11}, "structure": {"cell": {"a": 7.723, "b": 9.338, "c": 10.631, "alpha": 66.86, "beta": 73.89, "gamma": 88.47}, "sites": [["Na", "2i", 0.1171, 0.4075, 0.4246], ["Na", "2i", 0.1423, 0.5725, 0.0696], ["Na", "2i", 0.1531, 0.7588, 0.699], ["H", "2i", 0.0029, 1.0018, 0.7595], ["H", "2i", 0.0703, 0.0975, 0.514], ["H", "2i", 0.1795, 0.1137, 0.6735], ["H", "2i", 0.1922, 0.7179, 0.2827], ["H", "2i", 0.2029, 0.1514, 0.3631], ["H", "2i", 0.245, 0.909, 0.0695], ["H", "2i", 0.2434, 0.7149, 0.4163], ["H", "2i", 0.37, 0.0823, 0.209], ["H", "2i", 0.3805, 0.7874, 0.0532], ["H", "2i", 0.4187, 0.905, 0.4131], ["H", "2i", 0.5007, 0.7463, 0.4684], ["H", "2i", 0.4921, 0.8177, 0.7668], ["P", "2i", 0.2073, 0.2432, 0.008], ["P", "2i", 0.2379, 0.3883, 0.7064], ["P", "2i", 0.4686, 0.5092, 0.8193], ["O", "2i", 0.0616, 0.3285, 0.0639], ["O", "2i", 0.083, 0.1675, 0.4147], ["O", "2i", 0.0957, 0.4981, 0.7128], ["O", "2i", 0.1208, 0.0139, 0.6908], ["O", "2i", 0.1541, 0.6723, 0.3871], ["O", "2i", 0.1945, 0.2408, 0.8606], ["O", "2i", 0.2282, 0.0797, 0.1018], ["O", "2i", 0.2529, 0.7991, 0.0844], ["O", "2i", 0.2741, 0.3208, 0.5972], ["O", "2i", 0.334, 0.4659, 0.2102], ["O", "2i", 0.3494, 0.6303, 0.8429], ["O", "2i", 0.3891, 0.7966, 0.4842], ["O", "2i", 0.4015, 0.3418, 0.9565], ["O", "2i", 0.4181, 0.0915, 0.2816], ["O", "2i", 0.4284, 0.4647, 0.6971]], "relaxed_in": "r²SCAN+rVV10", "starting_structure": "a calculated one from the Materials Project"}, "ground_state": {"method": "r²SCAN+rVV10", "program": "dft", "energy_above_hull_meV_per_atom": 27, "band_gap_eV": 5.72, "magnetic_order": "none"}, "notes_on_the_results": {"notes": ["Spin–orbit coupling doesn't change the gap in r²SCAN on this structure, and so is taken not to change HSE06's.", "The remaining notes are on the crystal's structure and ground state.", "Another structure of this formula, one from the Materials Project in space group Pna2_1, lies 24 meV per atom below the crystal."], "on_the_method": {"known_error": "In our tests on 19 crystals other than halides to which it gave over 6 eV, HSE06 missed the measured gap, mostly an edge of absorption, by 0.65 eV on average, and was usually too narrow."}}, "run_times": {"this_property": ["HSE06 single point with band energies (66 atoms, 12 k-points, bands at 7 k-points): 43 s on 32 vCPUs (AMD EPYC).", "r²SCAN single point, 2 runs (66 atoms): 9 s (18 k-points) and 30 s (72 k-points) on 16 vCPUs (AMD EPYC).", "r²SCAN single point with band energies, 2 runs (66 atoms, 18 k-points): 20 s (bands at 38 k-points) and 52 s (bands at 77 k-points) on 16 vCPUs (AMD EPYC).", "r²SCAN+SOC single point with band energies (66 atoms, 18 k-points, with a search for the band edges over many further k-points): 39 s on 16 vCPUs (AMD EPYC).", "Together these used 63 vCPU-minutes.", "Of these, the runs added for a study of the band edges with spin–orbit coupling (methods run: r²SCAN, r²SCAN+SOC) used 40 vCPU-minutes.", "A calculation may also rest on runs that weren't added for it."]}}